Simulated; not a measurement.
{"formula": "Cs3TaSe4", "space_group": "Pnma", "property": "relaxed structure and formation energy", "method": {"name": "r²SCAN+rVV10", "program": "dft"}, "notes": ["A learned potential took the relaxation's first steps, and DFT finished it. No distortion of lower symmetry was looked for, except any that an order of spins or orbitals brings, so the crystal may be unstable against one.", "The values with spin–orbit coupling rest on a further run, with no atom moved. All the others leave it out.", "The hull is built from a list of measured and predicted phases of these elements, in the same method. Most of those were relaxed by a learned potential and then loosely by DFT, which in a few left the potential's cell as it was.", "In our tests the cohesive energies of 22 transition metals missed by 0.4 eV per atom on average, and a compound carries its elements' errors in proportion.", "A label such as Cs1 counts that element's sites, in the structure's order.", "The formation energy is relative to bcc Cs, bcc Ta and trigonal Se.", "The gap in r²SCAN+rVV10 is typically 20 to 30% too narrow, by our tests."], "values": {"formation_energy_eV_per_atom": -1.406, "energy_above_hull_meV_per_atom": 0, "cohesive_energy_eV_per_atom": 4.09, "band_gap_eV": 2.76, "gap_is_direct": true, "least_direct_gap_eV": 2.76, "density_g_per_cm3": 4.79, "volume_Å3_per_atom": 38.78, "magnetic_order": "none", "formation_energy_with_spin_orbit_eV_per_atom": -1.406, "band_gap_with_spin_orbit_eV": 2.72, "least_direct_gap_with_spin_orbit_eV": 2.72, "dimensions_of_bonding": 3, "is_polar": false, "nearest_neighbours_Å": {"Ta–Se": 2.39, "Cs–Se": 3.53}, "neighbours": {"Cs1": "7 Se at 3.53 to 4.20 Å and 2 Cs at 4.12 Å [2 more Se at 4.60 Å]", "Cs2": "7 Se at 3.58 to 3.80 Å", "Ta": "4 Se (3 at 2.39 and 1 at 2.40 Å) [TaSe₄ tetrahedron]", "Se1": "1 Ta at 2.40 Å and 6 Cs at 3.67 to 3.80 Å", "Se2": "1 Ta at 2.39 Å and 5 Cs (1 at 3.53, 2 at 3.58 and 2 at 3.62 Å)", "Se3": "1 Ta at 2.39 Å and 5 Cs at 3.63 to 4.20 Å"}, "lowest_mixture_of_other_formulas": [{"formula": "CsTaSe3", "space_group": "Pnma", "share_of_atoms": 0.625, "formation_energy_eV_per_atom": -1.178, "structure_is_from": "the Materials Project"}, {"formula": "Cs2Se", "space_group": "Pnma", "share_of_atoms": 0.375, "formation_energy_eV_per_atom": -1.319, "structure_is_from": "the Materials Project"}], "energy_above_that_mixture_meV_per_atom": -175}, "structure": {"cell": {"a": 10.24, "b": 11.835, "c": 10.239}, "sites": [["Cs", "4c", 0.1452, 0.25, 0.093], ["Cs", "8d", 0.0461, 0.5397, 0.2931], ["Ta", "4c", 0.2203, 0.25, 0.5201], ["Se", "4c", 0.0033, 0.25, 0.4305], ["Se", "4c", 0.2059, 0.25, 0.7531], ["Se", "8d", 0.1675, 0.5825, 0.9527]], "relaxed_in": "r²SCAN+rVV10", "before_relaxation": {"source": "a calculated one from the Open Quantum Materials Database", "space_group": "Pnma", "cell": {"a": 10.385, "b": 12.095, "c": 10.4}, "sites": [["Cs", "4c", 0.1442, 0.25, 0.0884], ["Cs", "8d", 0.0478, 0.5426, 0.2919], ["Ta", "4c", 0.2212, 0.25, 0.5177], ["Se", "4c", 0.0054, 0.25, 0.4288], ["Se", "4c", 0.2072, 0.25, 0.7496], ["Se", "8d", 0.1666, 0.585, 0.9508]]}}, "notes_on_the_results": {"notes": ["Another structure of this formula, one built by analogy with a form of Cs₃VSe₄, in space group I-43m, lies 67 meV per atom above the crystal.", "The relaxed crystal is itself among the listed phases, one from Alexandria.", "No moments survive from a start with parallel spins.", "The band gap is direct, at Γ."], "on_the_method": {"known_error": "On compounds with a large volume per atom in our tests, it missed measured formation enthalpies by 0.06 eV per atom and volumes by 1.7% on average. Its competing phases and elements may have used any of our builds. Put on one zero, their energies agreed within 0.13 meV per atom in nine of ten, but about one magnetic run in fifty ended in another state."}}, "run_times": {"relaxation_and_ground_state": ["The learned potential PET-MAD, first guess at the structure, which DFT may not use (32 atoms): 12 s on 4 vCPUs (Intel Xeon).", "r²SCAN+rVV10 single point (32 atoms, 8 k-points, spin-polarised): 17 s on 16 vCPUs (AMD EPYC).", "r²SCAN+rVV10 single point (32 atoms, 8 k-points): 30 s on 4 vCPUs (AMD EPYC).", "r²SCAN+rVV10 relaxation, 2 runs (32 atoms): 23 s (36 k-points, 2 steps) and 28 s (8 k-points, 6 steps) on 16 vCPUs (AMD EPYC).", "r²SCAN+rVV10 single point with band energies, 2 runs (32 atoms, 8 k-points): 15 s (bands at 4 k-points) and 64 s (bands at 46 k-points) on 16 vCPUs (AMD EPYC).", "r²SCAN+rVV10+SOC single point with band energies (32 atoms, 8 k-points, bands at 12 k-points): 53 s on 16 vCPUs (AMD EPYC).", "Together these used 56 vCPU-minutes."]}}